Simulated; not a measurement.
{"formula": "MgRh4In3", "space_group": "I4/mmm", "property": "Bader charges", "method": {"name": "r²SCAN, with Bader's analysis of the density", "program": "our DFT code", "known_error": "In our tests on over 100 crystals, our DFT code's and VASP's mean charges of an element differed by 0.01 e in the median, and by about 0.3 e at most, in perchlorates, where our DFT code's match a calculation with all the electrons."}, "notes": ["Sites are numbered by element in the order of the structure's list, and are given only where an element's atoms differ by 0.05 e or more.", "A Bader charge is not an oxidation state: in a salt it's usually smaller, and in an alloy it also counts how the atoms share the space.", "Our own script averages the atoms' charges, and gives any maximum of the density on a bond between two like atoms of a non-metal or metalloid to those atoms.", "Electrons between the atoms, as in an electride, count as an atom's unless the density has a maximum there."], "values": {"mean_charges_e": {"Mg": 1.61, "Rh": -0.87, "In": 0.63}, "charges_of_unlike_sites_e": {"In1": 0.55, "In2": 0.66}, "mean_basin_volumes_Å3": {"Mg": 5.3, "Rh": 19.4, "In": 15.1}}, "structure": {"cell": {"a": 4.49, "c": 12.705}, "sites": [["Mg", "2a", 0, 0, 0], ["Rh", "8g", 0, 0.5, 0.1248], ["In", "2b", 0, 0, 0.5], ["In", "4e", 0, 0, 0.2475]], "relaxed_in": "r²SCAN", "starting_structure": "a calculated one from the Alexandria database"}, "ground_state": {"method": "r²SCAN", "program": "our DFT code", "energy_above_hull_meV_per_atom": 0, "magnetic_order": "none"}, "run_times": {"this_property": ["Our DFT code, r²SCAN single point with Bader charges (8 atoms, 800 k-points): 23 s on 4 vCPUs (AMD EPYC)."]}}